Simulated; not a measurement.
{"formula": "Sc3FeRu4", "space_group": "P4/mmm", "property": "Mössbauer parameters", "of": {"nucleus": "99Ru"}, "method": {"name": "r²SCAN", "program": "dft", "known_error": "In our tests its isomer shifts missed 11 measured ones by 0.06 mm/s on average, of a range of 1.9."}, "notes": ["The parameters are for atoms at rest. Velocities are for the γ ray of 89.4 keV. The coupling is eQVzz, for the excited level's tabulated quadrupole moment Q of +231 mb (Stone, IAEA, INDC(NDS)-0833, 2021). A site's number counts its element's sites in the structure's order.", "The hyperfine field rests on the calculated magnetic order, leaves out its orbital and dipolar parts, which can be as large, and isn't given as a value. In our tests on two oxides, with parallel spins, it was 0.9 and 2.9 times the measured one.", "The isomer shift is against Ru metal, from the density at the nucleus by a straight line that is fitted to the measured shifts of 11 sites. Four of those are complex ions, which we calculated in salts of our own choice. We haven't compared this nucleus's calculated couplings with measured ones.", "The gradients are those of the magnetic state, whose order, uneven filling of the orbitals or slight distortion can give a site a gradient or an asymmetry that the structure's symmetry forbids.", "The remaining notes are on the crystal's structure and ground state.", "r²SCAN puts the magnetic metals Cr, Fe and Co too low in energy beside many of their compounds, so one that has been made can seem unstable, most of all where that element is among its competing phases.", "A non-collinear magnetic order, of which none was calculated, may be lower.", "r²SCAN can give a metal moments that are too large, or that the real one lacks, and can choose the wrong order."], "caution": "The crystal's structure or ground state is in some doubt; see the notes after the results.", "values": {"sites": {"Ru1": {"isomer_shift_mm_per_s": -0.08, "quadrupole_coupling_mm_per_s": 0.1, "Vzz_1e21_V_per_m2": 1.32, "asymmetry": 0.07, "Vzz_axis": "along c", "contact_hyperfine_field_T": null}, "Ru2": {"isomer_shift_mm_per_s": -0.18, "quadrupole_coupling_mm_per_s": 0.13, "Vzz_1e21_V_per_m2": 1.73, "asymmetry": 0.55, "Vzz_axis": "at 14° to its shortest bond (to Fe)", "contact_hyperfine_field_T": null}}, "mean_isomer_shift_mm_per_s": -0.13}, "structure": {"cell": {"a": 3.141, "c": 12.55}, "sites": [["Sc", "1a", 0, 0, 0], ["Sc", "2g", 0, 0, 0.256], ["Fe", "1b", 0, 0, 0.5], ["Ru", "2h", 0.5, 0.5, 0.1291], ["Ru", "2h", 0.5, 0.5, 0.3898]], "relaxed_in": "r²SCAN", "starting_structure": "a calculated one from the Alexandria database"}, "ground_state": {"method": "r²SCAN", "program": "dft", "energy_above_hull_meV_per_atom": 53, "magnetic_order": "antiferromagnetic"}, "notes_on_the_results": {"notes": ["At Ru1, a coarser mesh of k-points changes the quadrupole coupling by 0.01 mm/s.", "At Ru1 the calculation gives a contact hyperfine field of size 1.2 T.", "At Ru2 the calculation gives a contact hyperfine field of size 10.1 T.", "By Löwdin's projections, Ru1's d orbitals hold 7.62 electrons, and dxy + dx²−y² − (dxz + dyz)/2 − dz² is +0.01, with z along the axis of Vzz; Ru2's d orbitals hold 7.53 electrons, and dxy + dx²−y² − (dxz + dyz)/2 − dz² is +0.07, with z along the axis of Vzz. These counts move charge from anions to cations, so they compare only between sites with like neighbours, and to about 0.03 electron. A positive imbalance makes Vzz more positive, but uneven p orbitals, which aren't counted, often outweigh it.", "The remaining notes are on the crystal's structure and ground state.", "In its magnetic order, a distortion shifts atoms by up to 0.03 Å, which is averaged out in the structure that is given."]}, "run_times": {"this_property": ["r²SCAN single point with electric field gradients, 2 runs (32 atoms, spin-polarised): 69 s (120 k-points) and 2.0 min (192 k-points) on 16 vCPUs (AMD EPYC).", "r²SCAN single point (32 atoms, 168 k-points, spin-polarised): 99 s on 16 vCPUs (AMD EPYC).", "Together these used 78 vCPU-minutes."]}}